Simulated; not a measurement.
{"formula": "Al2TiO5", "space_group": "Cmc2_1", "property": "Seebeck coefficient against doping and temperature", "of": {"carriers": "holes"}, "method": {"name": "Boltzmann equation at a constant relaxation time, on HSE06's bands with spin–orbit coupling, as our own script fitted them to its levels and r²SCAN's", "program": "The DFT code and BoltzTraP2 26.3.1", "known_error": "In our only tests with gaps over 1 eV in r²SCAN, on three oxides and TiCoSb, whose gaps reach 2.2 eV, it fell short of all 14 measured coefficients, typically by a third. Our checks add no k-points between the lines that a note describes, so a value can occasionally be off by several times what they show, above all where many bands cross near an edge, as in a supercell."}, "notes": ["Each mass is that of one parabolic band with as many holes and the same conductivity or Seebeck coefficient.", "The values without an axis are for grains of all orientations side by side.", "While one sign of carrier conducts, the coefficient depends on how the relaxation time changes with energy, and not on its length. The second set of values has scattering in proportion to the density of states, which in doped crystals missed measurements by more, nearly always falling short, and sometimes had the wrong sign.", "Doping only moves the Fermi level in the static crystal's bands, which is crude at 10²¹ per cm³. Phonon drag and polarons are left out, and whether the crystal can be so doped or so heated isn't calculated.", "The remaining notes are on the crystal's structure and ground state.", "In a wide-gap oxide of Ti, V, Nb, Ta, Mo or W, the gap in r²SCAN is typically 0 to 15% below the measured edge of absorption, by our tests."], "caution": "Some of these results are doubtful; see the notes after them.", "structure": {"cell": {"a": 3.624, "b": 9.445, "c": 9.525}, "sites": [["Al", "4a", 0, 0.1422, 0], ["Al", "4a", 0, 0.1901, 0.3234], ["Ti", "4a", 0, 0.1263, 0.6311], ["O", "4a", 0, 0.0438, 0.449], ["O", "4a", 0, 0.0595, 0.1808], ["O", "4a", 0, 0.2465, 0.8238], ["O", "4a", 0, 0.307, 0.4955], ["O", "4a", 0, 0.3181, 0.1502]], "relaxed_in": "r²SCAN", "starting_structure": "a calculated one from the Alexandria database"}, "values": {"net_doping_per_cm3": [1e+18, 1e+19, 1e+20, 1e+21], "seebeck_coefficient_microvolt_per_K": {"300 K": [723, 525, 332, 165], "600 K": [825, 626, 429, 236], "900 K": [871, 672, 474, 278]}, "seebeck_coefficient_with_scattering_by_density_of_states_microvolt_per_K": {"300 K": [625, 427, 233, 82], "600 K": [749, 551, 355, 173], "900 K": [816, 618, 420, 229]}, "seebeck_coefficient_by_axis_microvolt_per_K": {"a": {"300 K": [801, 603, 404, 202], "600 K": [856, 657, 459, 260], "900 K": [890, 692, 493, 295]}, "b": {"300 K": [729, 532, 339, 176], "600 K": [836, 638, 440, 248], "900 K": [880, 682, 484, 287]}, "c": {"300 K": [698, 500, 306, 141], "600 K": [800, 602, 404, 214], "900 K": [850, 651, 453, 258]}}, "conductivity_over_relaxation_time_1e18_per_ohm_m_s": {"300 K": [0.012, 0.12, 1.1, 9.9], "600 K": [0.0084, 0.083, 0.83, 7.8], "900 K": [0.0068, 0.068, 0.68, 6.5]}, "conductivity_over_relaxation_time_by_axis_1e18_per_ohm_m_s": {"a": {"300 K": [0.0052, 0.052, 0.54, 6.2], "600 K": [0.0056, 0.056, 0.56, 5.6], "900 K": [0.0051, 0.051, 0.51, 5.0]}, "b": {"300 K": [0.011, 0.11, 1.1, 9.4], "600 K": [0.0085, 0.085, 0.84, 8.1], "900 K": [0.0072, 0.072, 0.72, 7.0]}, "c": {"300 K": [0.019, 0.19, 1.8, 14], "600 K": [0.011, 0.11, 1.1, 9.7], "900 K": [0.008, 0.08, 0.79, 7.5]}}, "fermi_level_below_the_valence_band_top_eV": {"300 K": [-0.15, -0.09, -0.03, 0.04], "600 K": [-0.37, -0.25, -0.13, 0.0], "900 K": [-0.61, -0.43, -0.26, -0.07]}, "conductivity_mass_in_electron_masses": {"300 K": [2.4, 2.4, 2.5, 2.9], "600 K": [3.4, 3.4, 3.4, 3.6], "900 K": [4.2, 4.2, 4.2, 4.3]}, "seebeck_mass_in_electron_masses": {"300 K": [5.9, 5.9, 6.1, 7.0], "600 K": [6.5, 6.5, 6.5, 6.5], "900 K": [6.2, 6.2, 6.2, 6.1]}, "highest_power_factor_over_relaxation_time_1e10_W_per_m_K2_s": {"300 K": 27, "600 K": 44, "900 K": 50}, "doping_at_that_power_factor_per_cm3": {"300 K": 1e+21, "600 K": 1e+21, "900 K": 1e+21}, "seebeck_coefficient_at_that_power_factor_microvolt_per_K": {"300 K": 165, "600 K": 236, "900 K": 278}, "gap_of_these_bands_eV": 5.03}, "ground_state": {"method": "r²SCAN", "program": "dft", "energy_above_hull_meV_per_atom": 34, "magnetic_order": "none"}, "notes_on_the_results": {"notes": ["The bands are r²SCAN's, corrected by a fit to HSE06's own levels at 50 k-points. Near the edges the fit misses a point that is left out of it by about 3 meV, on average.", "The bands have a gap of 5.03 eV, against a gap of 3.73 eV in r²SCAN with spin–orbit coupling.", "Within 0.3 eV of their top, the valence bands have maxima at Γ (one valley), at a point near k = (0.29, 0.01, 0) (2 valleys, 0.06 eV lower), at a point near k = (0.42, 0.01, 0.5) (2 valleys, 0.10 eV lower), at the zone-boundary point k = (0.5, 0.5, 0.5) (2 valleys, in one spin–orbit branch, 0.15 eV lower) and further off at other points. Here k is in the reciprocal axes of the conventional cell. Valleys with a barrier of under 15 meV between them count as one. Where the coupling parts the spins, a valley that is named for a point may lie beside it. Where two bands cross, the interpolation can make the crossing look like a valley.", "The sums count the calculated bands' states within 1.2 eV of the band edges, with BoltzTraP2's limit on the Fermi function's argument (fd._FD_XMAX) set to 60. For the second set, our script finds the mean squared velocity at each energy in bins of 0.005 meV, on up to eight randomly shifted k-meshes.", "BoltzTraP2 interpolated the bands from 621 k-points that symmetry leaves distinct, and misses further points near the edges by about 2 meV. The crystal's lattice planes lie up to 9.5 Å apart, so each k-point near a band edge was put on a line of 12 across the zone, at right angles to those planes. As a check, the sums were repeated with lines of half as many, and with a Fourier series that is smoother from one line to the next, each time with other random shifts. That changes the given tables of Seebeck coefficients and conductivities by 2% or less, with a coefficient's size taken as at least 86 μV/K and at most 500.", "The highest power factor is sought among the dopings of 10¹⁷ to 10²¹ per cm³ that give the coefficient the carriers' own sign, and leave the Fermi level within 0.5 eV of the gap. At 300, 600 and 900 K it is still rising at one of those limits.", "The remaining notes are on the crystal's structure and ground state.", "Another structure of this formula, one from the Materials Project in space group Cmcm, lies 12 meV per atom below the crystal."]}, "run_times": {"this_property": ["r²SCAN+SOC single point with band energies, 6 runs (16 atoms, 80 k-points): from 19 s (bands at 38 k-points) to 40 s (bands at 81 k-points) on 16 vCPUs (Intel Xeon), summing to 3.0 min.", "Gaussian-process model of a hybrid's correction to the bands, 3 runs: 2 to 4 s each on 4 vCPUs (AMD EPYC), summing to 9 s.", "HSE06+SOC single point with band energies, 2 runs (16 atoms, 24 k-points, light settings): 2.4 min (bands at 22 k-points) and 2.5 min (bands at 17 k-points) on 16 vCPUs.", "r²SCAN+SOC single point with band energies, 3 runs (16 atoms, 80 k-points): from 43 s to 71 s (both of those: bands at 130 k-points) on 16 vCPUs (Intel Xeon), summing to 2.8 min.", "BoltzTraP2, band interpolation and Boltzmann transport, 3 runs (16 atoms, 32 bands): from 49 s (365 irreducible k-points) to 77 s (621 irreducible k-points) on 4 vCPUs (AMD EPYC), summing to 3.1 min.", "BoltzTraP2, band interpolation and search for valleys (16 atoms, 32 bands, 236 irreducible k-points): 6 s on 4 vCPUs (AMD EPYC).", "Together these used 3.1 vCPU-hours."]}}